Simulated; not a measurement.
{"formula": "YCuAuSi2", "space_group": "I-4m2", "property": "orbital make-up of the electronic states", "method": {"name": "r²SCAN, with Löwdin's projections of the states", "program": "our DFT code", "known_error": "In our tests on 61 crystals, our DFT code and VASP agreed within 0.05 eV on a centre and 1 point on a share nine times in ten, but another choice of orbitals often changes a share by 10 to 60% of itself, and typically moves a centre by 0.1 eV, or by 0.3 for an early metal's d and 0.7 for a metal's p."}, "notes": ["Our DFT code projects the states on free atoms' orbitals, made orthogonal by Löwdin's method, and our own script averages over energy, so counts and shares are approximate.", "A shell's centre is the mean energy of the middle 80% of its filled states, over all its element's atoms, and its marks are the means around their 10% and 90% points. Its count includes its share of the bonds, so a formally empty shell has one too.", "Energies are from the Fermi level, and states are counted down to −12 eV, or −17 for Y 4d and Si 3p. A shell may have gaps between its marks, so its centre is a mean and needn't be a level. Weight in a distant band can pull a mark far out, and the centre too.", "Densities of states are of both spins, and are converged to about 5%, except beside narrow peaks and in dips. Those at the Fermi level are averaged over about 0.1 eV, so beside a steep edge they take in its tail.", "The rest of the states lies in shells that aren't named, such as most elements' outer s, or in no orbital, as between the atoms. Most metals' empty p shells aren't projected on, so their neighbours' counts and shares take in part of that weight.", "The d shell of Y is wide enough to take in part of the neighbours' states, so its weight in the filled states and at the Fermi level can be too high.", "These states are calculated without spin–orbit coupling, which would split Au 5d."], "structure": {"cell": {"a": 4.075, "c": 10.213}, "sites": [["Y", "2a", 0, 0, 0], ["Cu", "2c", 0, 0.5, 0.25], ["Au", "2d", 0, 0.5, 0.75], ["Si", "4e", 0, 0, 0.387]], "relaxed_in": "r²SCAN", "starting_structure": "a calculated one from the Open Quantum Materials Database"}, "values": {"filled_shells": {"Y 4d": {"electrons_per_atom": 2.3, "centre_eV": -3.01, "lower_mark_eV": -8.5, "upper_mark_eV": -0.5}, "Cu 3d": {"electrons_per_atom": 9.7, "centre_eV": -3.63, "lower_mark_eV": -4.5, "upper_mark_eV": -2.3}, "Au 5d": {"electrons_per_atom": 9.5, "centre_eV": -6.21, "lower_mark_eV": -7.5, "upper_mark_eV": -3.7}, "Si 3p": {"electrons_per_atom": 3.2, "centre_eV": -4.09, "lower_mark_eV": -7.7, "upper_mark_eV": -1.1}}, "states_at_the_fermi_level_per_eV_per_atom": 0.2, "mean_states_per_eV_per_atom_in_ranges_from_the_fermi_level": {"−1.5 to 0 eV": 0.33, "−0.3 to 0 eV": 0.24, "0 to 0.3 eV": 0.18, "0 to 1.5 eV": 0.24}, "shares_at_the_fermi_level_percent": {"Y 4d": 36, "Si 3p": 36, "Cu 3d": 7, "Au 5d": 6, "the rest": 14}, "states_at_the_fermi_level_per_eV_per_atom_of_its_element": {"Y 4d": 0.36, "Cu 3d": 0.072, "Au 5d": 0.062, "Si 3p": 0.18}}, "ground_state": {"method": "r²SCAN", "program": "our DFT code", "energy_above_hull_meV_per_atom": 0, "magnetic_order": "none"}, "notes_on_the_results": {"notes": ["Within 1.5 eV of the Fermi level the density of states, per eV and atom and averaged over about 0.1 eV, is highest (0.54) at the lower end of that range. Within 1.5 eV of the Fermi level it is lowest (0.16) at +0.45 eV."]}, "run_times": {"this_property": ["Our DFT code, r²SCAN single point with density of states (5 atoms, 9×9×9 k-mesh, 17×17×17 k-mesh for the density of states): 55 s on 4 vCPUs (AMD EPYC)."]}}